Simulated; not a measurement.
{"formula": "Ni2TiIn", "space_group": "Fm-3m", "property": "surface energy and work function", "of": {"face": "(1 1 1)", "terminations": ["half a plane of Ni, with Ti at 0.88 Å beneath it as cut", "half a plane of Ni, with In at 0.88 Å beneath it as cut"]}, "method": {"name": "r²SCAN on a slab", "program": "dft", "known_error": "In our r²SCAN tests, work functions were 0.2 eV too low on average and up to 0.7 (37 faces of 16 crystals), and five elements' mean surface energies within 21% of measurement; compounds' are untested."}, "notes": ["The slab has no spin, so any moment that Ni would take up at the face is left out.", "The surface stress is rough: in our test on one face of a metal, it went from 0.8 to 1.9 N/m with the mesh and the thickness.", "The cut leaves half of one plane on each side, and a face that ends in a whole plane can have very different values.", "The cut breaks 18.8 Ni–In (2.63 Å), 18.8 Ni–Ni (3.03 Å), 18.8 Ni–Ti (2.63 Å) and 18.8 Ti–In (3.03 Å) bonds per nm², for the two new faces together.", "The slab's two sides differ, so its energy and stress are their means, and any pair of numbers is in the order of the terminations.", "The slab is bare and stoichiometric. A learned potential (PET-OMat) chose its cut and starting positions, from which r²SCAN relaxed it, with its middle held. A reconstruction may have been missed, and no other thickness was tried."], "caution": "The crystal's structure or ground state is in some doubt; see the notes after the results.", "structure": {"cell": {"a": 6.067}, "sites": [["Ni", "8c", 0.25, 0.25, 0.25], ["Ti", "4a", 0, 0, 0], ["In", "4b", 0.5, 0.5, 0.5]], "relaxed_in": "r²SCAN", "starting_structure": "a calculated one from the Materials Project", "slab": {"atoms": 32, "thickness_A": 14.0, "surface_cell": {"a": 4.29, "b": 7.43, "gamma": 90.0}}}, "values": {"mean_surface_energy_J_per_m2": 1.97, "work_function_eV": [4.08, 4.02], "mean_tensile_surface_stress_averaged_over_directions_N_per_m": 2.3, "outer_atoms_move_out_from_slab_middle_A": [{"Ni": -0.29}, {"Ni": -0.43}]}, "ground_state": {"method": "r²SCAN", "program": "dft", "energy_above_hull_meV_per_atom": 22, "magnetic_order": "none"}, "notes_on_the_results": {"notes": ["Another cut of this face gives 1.99 J/m², as the mean of its two sides.", "Another cut of this face gives 1.97 J/m².", "The remaining notes are on the crystal's structure and ground state.", "Learned potentials relaxed some other structures of this formula and put them higher, and DFT didn't calculate them, so one may still be lower."]}, "run_times": {"this_property": ["The learned potential PET-OMat, first guess at the structure, which DFT may not use (4 atoms): 9 s on 4 vCPUs (Intel Xeon).", "The learned potential PET-OMat, screening and relaxations of candidate slabs, 3 runs (at most 112 atoms): from 23 s (1 face) to 74 s (8 faces) on 16 vCPUs (Intel Xeon), summing to 2.1 min.", "r²SCAN relaxation in a fixed cell, 6 runs (cell with vacuum): from 17 s (16 atoms, 81 k-points, 4 steps) to 80 s (40 atoms, 36 k-points, 5 steps) on 16 vCPUs (AMD EPYC), summing to 4.4 min.", "r²SCAN single point, 6 runs: from 28 s (20 atoms, 169 k-points, cell with vacuum) to 93 s (32 atoms, 104 k-points, cell with vacuum) on 16 vCPUs (AMD EPYC), summing to 5.2 min.", "r²SCAN single point, 5 runs: from 40 s (4 atoms, 3,211 k-points) to 76 s (4 atoms, 3,627 k-points) on 4 vCPUs (AMD EPYC), summing to 4.8 min.", "Together these used 3.5 vCPU-hours.", "These runs were for 6 cuts of its faces together."]}}